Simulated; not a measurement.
{"property": "binding energies and charge levels of a defect pair", "host": "hafnon, HfSiO₄", "formula": "HfSiO4", "space_group": "I4_1/amd", "defect": "La on a site of Hf next to Ti on a site of Hf", "symbol": "La_Hf–Ti_Hf", "method": "The defects' values and the gaps are calculated by DFT, and not measured. The main ones are the hybrid HSE06's, with PBE0's and r²SCAN's beside them where those were obtained. The program is the DFT code, a plane-wave PAW code, at 420 eV, with one mean-value k-point in each supercell. In every functional the cell is held at r²SCAN's lattice, and the host's sites and the distances between them are r²SCAN's. At each charge r²SCAN relaxed many starts in the small cell (sites, bonds made or broken, spins and random moves), and the best of those in the main cell. HSE06 then relaxed the best few at the charges that might be stable, with further starts where a carrier might settle on one atom. PBE0, whose gap is wider, relaxed HSE06's lowest states again. Charged cells have Kumagai and Oba's correction (Phys. Rev. B 89, 195205), by our own code, with the static permittivity. Band edges are the perfect crystal's in the same functional, a hybrid's from a coarse mesh plus r²SCAN's change to a fine one, and they aren't shifted to the measured gap. As a check of the size, r²SCAN's lowest structures were relaxed again in the large cell. There is no spin–orbit coupling, dispersion term or vibrational energy. Each run's spin is collinear and fixed. Open shells with no net spin were tried only on dangling bonds in a covalent crystal, or where some moments had turned over by themselves. Holes on separate anions were mostly tried only with parallel spins, so their net spin is undecided.", "known_error": "Against 60 measured levels of pairs, most of them in Si and none a deep one in an oxide, this method's HSE06 missed by 0.09 eV on average and by at most 0.42, so close levels or spins may be in the wrong order, and 14 of the 60 came out metastable or at or beyond a band's edge. Against 18 measured binding energies HSE06 missed by 0.21 eV on average and by at most 0.74, nearly always binding too strongly. Other functionals' values weren't checked against measurements. Levels in wide-gap oxides and nitrides are probably less sure, since they move with the share of exact exchange. The large cell moved about 95% of r²SCAN's levels and bindings by 0.09 eV or less, though it tends to move a layered host's further. Searching 61 defects again, with three times the random moves, found a lower state in HSE06 for 5 of them, by 0.2 to 0.5 eV, and at 7 of 183 stable charges.", "definitions": "The two parts are nearest neighbours of their kinds of site, and an interstitial lies beside its partner or on an atom beside it. A binding energy is the separate parts' energy less the pair's, so it's positive where they attract. At a fixed charge the parts share it in the cheapest way that their counted states allow, which may leave a hole (h⁺) or an electron (e⁻) to the crystal. At a given Fermi level each has its own stable charge, and electrons come and go at that level. A neutral defect is the lowest of its neutral state and its charged ones with their carriers given to the crystal, at the band's edge or self-trapped. Each charge has the lowest sites, shape and spin that were found for it, so a level may join states on unlike sites. Levels are thermodynamic. Stable charges, structures and unlabelled values are HSE06's. A level at or just beyond an edge is of a localised state, and may lie inside the real gap, above all where HSE06's is too narrow. Another functional's values are for the same charges, from its own valence band, and may lie outside its own gap. They're left out where no such state was obtained in it, or its lowest isn't counted. A state isn't counted if a carrier has over 30% of its weight spread on the far half of the atoms, so shallow, hydrogen-like levels are missing, and such a donor or acceptor shows as charged across the gap. Nor is one in which the host breaks down at an extreme charge, by joining its anions with more holes than the parts bring or by further atoms leaving their sites, though most that have a milder charge's shape do count, as do most pairs with v_O at +2. Such states weren't searched in full. A state's energy is its cell's less the perfect cell's, with its electrons exchanged at the valence band's top and no reservoir for its atoms. Its nearest atoms are in Å from its middle. An atom's moment is the spin in its share of the cell, which can be a neighbour's dangling bond's. A small v is a vacancy.", "notes_with_values_in_HSE06_unless_they_name_another_method": ["Some of these results are doubtful; see the notes after them."], "band_gap_eV": {"HSE06": 7.24, "PBE0": 8.02, "r2SCAN": 6.0}, "binding_energies": {"at_fixed_charge": [{"reaction": "La_Hf(+1) + Ti_Hf(+1) → La_Hf–Ti_Hf(+2)", "binding_eV": {"HSE06": 0.46, "PBE0": 0.46}}, {"reaction": "La_Hf(+1) + Ti_Hf(0) → La_Hf–Ti_Hf(+1)", "binding_eV": {"HSE06": 0.46, "PBE0": 0.46, "r2SCAN": 0.21}}, {"reaction": "La_Hf(0) + Ti_Hf(0) → La_Hf–Ti_Hf(0)", "binding_eV": {"HSE06": 0.49, "PBE0": 0.5, "r2SCAN": 0.21}}, {"reaction": "La_Hf(-1) + Ti_Hf(0) → La_Hf–Ti_Hf(-1)", "binding_eV": {"HSE06": 0.08, "PBE0": 0.08, "r2SCAN": 0.06, "r2SCAN_in_the_large_cell": 0.05}}, {"reaction": "La_Hf(-1) + Ti_Hf(-1) → La_Hf–Ti_Hf(-2)", "binding_eV": {"HSE06": -0.22, "PBE0": -0.22, "r2SCAN": -0.22, "r2SCAN_in_the_large_cell": -0.24}}, {"reaction": "La_Hf(-1) + Ti_Hf(-2) → La_Hf–Ti_Hf(-3)", "binding_eV": {"HSE06": -0.47, "PBE0": -0.47, "r2SCAN": -0.43, "r2SCAN_in_the_large_cell": -0.44}}], "by_fermi_level_in_HSE06": [{"fermi_level": "the valence band's top", "reaction": "La_Hf(+1) + Ti_Hf(+1) → La_Hf–Ti_Hf(+2)", "binding_eV": {"HSE06": 0.46}}, {"fermi_level": "mid-gap", "reaction": "La_Hf(-1) + Ti_Hf(0) → La_Hf–Ti_Hf(-1)", "binding_eV": {"HSE06": 0.08}}, {"fermi_level": "the conduction band's bottom", "reaction": "La_Hf(-1) + Ti_Hf(-2) → La_Hf–Ti_Hf(-3)", "binding_eV": {"HSE06": -0.47}}], "between_neutral_defects_in_HSE06": {"binding_eV": {"HSE06": 0.49}, "with_their_carriers_in_the_crystal": []}}, "stable_charges_in_HSE06": [2, 1, 0, -1, -2, -3], "charge_transition_levels": [{"transition": "(+2/+1)", "above_valence_band_eV": {"HSE06": 0.11, "PBE0": 0.49}, "below_conduction_band_in_HSE06_eV": 7.14}, {"transition": "(+1/0)", "above_valence_band_eV": {"HSE06": 0.29, "PBE0": 0.67, "r2SCAN": -0.12}, "below_conduction_band_in_HSE06_eV": 6.95}, {"transition": "(0/-1)", "above_valence_band_eV": {"HSE06": 0.93, "PBE0": 1.31, "r2SCAN": 0.27, "r2SCAN_in_the_large_cell": 0.27}, "below_conduction_band_in_HSE06_eV": 6.31}, {"transition": "(-1/-2)", "above_valence_band_eV": {"HSE06": 4.1, "PBE0": 4.48, "r2SCAN": 3.7, "r2SCAN_in_the_large_cell": 3.71}, "below_conduction_band_in_HSE06_eV": 3.14}, {"transition": "(-2/-3)", "above_valence_band_eV": {"HSE06": 6.62, "PBE0": 7.02, "r2SCAN": 5.8, "r2SCAN_in_the_large_cell": 5.79}, "below_conduction_band_in_HSE06_eV": 0.62}], "parts_alone": {"La_Hf": {"stable_charges_in_HSE06": [1, 0, -1], "charge_transition_levels": [{"transition": "(+1/0)", "above_valence_band_eV": {"HSE06": 0.33, "PBE0": 0.71, "r2SCAN": -0.12}, "below_conduction_band_in_HSE06_eV": 6.91}, {"transition": "(0/-1)", "above_valence_band_eV": {"HSE06": 0.52, "PBE0": 0.9, "r2SCAN": 0.12}, "below_conduction_band_in_HSE06_eV": 6.72}]}, "Ti_Hf": {"stable_charges_in_HSE06": [1, 0, -1, -2], "charge_transition_levels": [{"transition": "(+1/0)", "above_valence_band_eV": {"HSE06": 0.1, "PBE0": 0.48}, "below_conduction_band_in_HSE06_eV": 7.14}, {"transition": "(0/-1)", "above_valence_band_eV": {"HSE06": 3.79, "PBE0": 4.17, "r2SCAN": 3.42, "r2SCAN_in_the_large_cell": 3.42}, "below_conduction_band_in_HSE06_eV": 3.45}, {"transition": "(-1/-2)", "above_valence_band_eV": {"HSE06": 6.37, "PBE0": 6.77, "r2SCAN": 5.59, "r2SCAN_in_the_large_cell": 5.59}, "below_conduction_band_in_HSE06_eV": 0.87}]}}, "states": [{"method": "HSE06", "charge": 2, "stable_for_fermi_levels_eV": [0.0, 0.11], "net_spin_μB": 3, "structure": "One La lies on an 8-fold site of Hf, with 8 O at 2.31 to 2.54 Å. One Ti lies on an 8-fold site of Hf, with 7 O at 1.92 to 2.12 Å. Those two atoms are 3.61 Å apart. Its largest moments, in μB, are 0.57 on O, 0.54 on O, 0.51 on O, 0.42 on O, 0.41 on O and 0.35 on O.", "energy_eV": {"HSE06": 22696.261}, "of_which_Kumagai_Oba_correction_eV": 0.168, "nearest_atoms": ["La 1.58 -0.03 -0.88", "Ti -1.58 0.03 0.88", "O 0.31 -0.03 1.23", "O -1.60 1.91 0.24", "O -1.68 1.11 2.56", "O -3.59 -0.05 0.97", "O -0.94 -0.22 -1.08", "O -1.65 -1.28 2.50", "O -1.64 -1.91 0.01", "O 1.65 -2.30 -0.49", "O 3.87 -0.06 -1.26", "O 2.88 -0.05 1.17", "O 1.63 1.18 -2.99", "O 1.70 2.38 -0.55", "O 1.63 -1.35 -2.94", "Si -1.63 -0.11 3.64", "O -3.23 0.24 -1.74", "O 1.43 4.75 -0.08", "O -4.91 1.12 -2.82", "O 0.51 6.46 1.05"], "next_state_found": {"method": "HSE06", "higher_by_eV": {"HSE06": 0.21}, "net_spin_μB": 3, "structure": "One Ti lies on an 8-fold site of Hf, with 7 O at 1.91 to 2.11 Å. One La lies on an 8-fold site of Hf, with 8 O at 2.33 to 2.46 Å. Those two atoms are 3.56 Å apart. Its largest moments, in μB, are 0.59 on O, 0.57 on O, 0.50 on O, 0.41 on O, 0.32 on O and 0.31 on O."}}, {"method": "HSE06", "charge": 1, "stable_for_fermi_levels_eV": [0.11, 0.29], "net_spin_μB": 2, "structure": "One Ti lies on an 8-fold site of Hf, with 7 O at 1.91 to 2.09 Å. One La lies on an 8-fold site of Hf, with 8 O at 2.31 to 2.46 Å. Those two atoms are 3.55 Å apart. Its largest moments, in μB, are 0.60 on O, 0.54 on O, 0.35 on O and 0.29 on O.", "energy_eV": {"HSE06": 22696.367}, "of_which_Kumagai_Oba_correction_eV": -0.032, "nearest_atoms": ["Ti -1.56 -0.02 0.86", "La 1.56 0.02 -0.86", "O 0.31 0.00 1.27", "O -0.89 0.01 -1.07", "O -3.60 0.00 0.98", "O -1.63 -2.02 0.28", "O -1.66 -1.21 2.56", "O -1.64 1.98 0.29", "O -1.68 1.17 2.57", "O 1.67 -2.25 -0.47", "O 3.86 0.01 -1.24", "O 1.63 1.24 -2.96", "O 1.70 2.44 -0.53", "O 2.88 0.02 1.20", "O 1.62 -1.30 -2.92", "Si -1.63 -0.03 3.67", "O -3.18 -0.29 -1.68", "O 1.42 4.79 -0.07", "O -4.91 -1.19 -2.78", "O 0.49 6.52 1.06"], "next_state_found": {"method": "HSE06", "higher_by_eV": {"HSE06": 0.04}, "net_spin_μB": 2, "structure": "One La lies on an 8-fold site of Hf, with 8 O at 2.31 to 2.46 Å. One Ti lies on an 8-fold site of Hf, with 7 O at 1.91 to 2.10 Å. Those two atoms are 3.55 Å apart. Its largest moments, in μB, are 0.59 on O, 0.55 on O, 0.34 on O and 0.30 on O."}}, {"method": "HSE06", "charge": 0, "stable_for_fermi_levels_eV": [0.29, 0.93], "net_spin_μB": 1, "structure": "One Ti lies on an 8-fold site of Hf, with 7 O at 1.90 to 2.09 Å. One La lies on an 8-fold site of Hf, with 8 O at 2.30 to 2.47 Å. Those two atoms are 3.55 Å apart. Its largest moments, in μB, are 0.58 on O and 0.32 on O.", "energy_eV": {"HSE06": 22696.66}, "of_which_Kumagai_Oba_correction_eV": 0, "nearest_atoms": ["Ti -1.55 0.00 0.87", "La 1.55 0.00 -0.87", "O 0.31 0.00 1.27", "O -0.91 0.03 -1.06", "O -3.60 0.01 0.99", "O -1.66 -1.19 2.57", "O -1.66 1.19 2.58", "O -1.62 -2.01 0.29", "O -1.65 2.01 0.30", "O 1.68 -2.26 -0.47", "O 1.67 2.27 -0.47", "O 3.87 0.01 -1.23", "O 1.63 1.28 -2.93", "O 1.63 -1.28 -2.94", "O 2.89 0.01 1.20", "Si -1.63 0.00 3.67", "O -3.20 -0.28 -1.69", "O -4.92 -1.18 -2.78"], "next_state_found": {"method": "HSE06", "higher_by_eV": {"HSE06": 0.36}, "net_spin_μB": 1, "structure": "One Ti lies on an 8-fold site of Hf, with 7 O at 1.95 to 2.12 Å. One La lies on an 8-fold site of Hf, with 8 O at 2.30 to 2.49 Å. Those two atoms are 3.66 Å apart. Its largest moments, in μB, are 0.49 on O and 0.44 on O."}}, {"method": "HSE06", "charge": -1, "stable_for_fermi_levels_eV": [0.93, 4.1], "net_spin_μB": 0, "structure": "One Ti lies on an 8-fold site of Hf, with 7 O at 1.94 to 2.17 Å. One La lies on an 8-fold site of Hf, with 8 O at 2.31 to 2.48 Å. Those two atoms are 3.56 Å apart.", "energy_eV": {"HSE06": 22697.588}, "of_which_Kumagai_Oba_correction_eV": 0.258, "nearest_atoms": ["Ti -1.58 0.00 0.81", "La 1.58 0.00 -0.81", "O 0.29 0.00 1.31", "O -0.75 0.00 -1.03", "O -3.60 0.01 1.10", "O -1.65 -2.01 0.32", "O -1.65 2.01 0.32", "O -1.66 -1.20 2.61", "O -1.67 1.20 2.61", "O 1.67 -2.27 -0.42", "O 1.66 2.28 -0.43", "O 3.90 0.02 -1.17", "O 1.64 -1.29 -2.89", "O 1.64 1.29 -2.89", "O 2.89 0.00 1.27", "O -3.12 0.01 -1.45", "Si -1.64 0.00 3.69"]}, {"method": "HSE06", "charge": -2, "stable_for_fermi_levels_eV": [4.1, 6.62], "net_spin_μB": 1, "structure": "One La lies on an 8-fold site of Hf, with 8 O at 2.31 to 2.48 Å. One Ti lies on an 8-fold site of Hf, with 8 O at 2.07 to 2.59 Å. Those two atoms are 3.55 Å apart. Its largest moments, in μB, are 0.91 on Ti.", "energy_eV": {"HSE06": 22701.685}, "of_which_Kumagai_Oba_correction_eV": 0.758, "nearest_atoms": ["La -1.60 0.00 0.76", "Ti 1.60 0.00 -0.76", "O 0.68 0.01 1.10", "O -0.39 0.00 -1.33", "O 3.71 -0.01 -1.09", "O 1.61 2.09 -0.33", "O 1.62 -2.09 -0.32", "O 1.67 1.23 -2.66", "O 1.67 -1.23 -2.66", "O -1.70 2.29 0.41", "O -1.69 -2.29 0.42", "O -3.92 -0.01 1.15", "O -1.66 -1.29 2.87", "O -1.66 1.29 2.87", "O -2.97 0.00 -1.31", "O 3.06 -0.01 1.38", "Si 1.62 0.00 -3.69"]}, {"method": "HSE06", "charge": -3, "stable_for_fermi_levels_eV": [6.62, 7.24], "net_spin_μB": 2, "structure": "One La lies on an 8-fold site of Hf, with 8 O at 2.27 to 2.54 Å. One Ti lies on an 8-fold site of Hf, with 7 O at 2.11 to 2.31 Å. Those two atoms are 3.48 Å apart. Its largest moments, in μB, are 1.71 on Ti.", "energy_eV": {"HSE06": 22708.309}, "of_which_Kumagai_Oba_correction_eV": 1.567, "nearest_atoms": ["La 1.55 0.00 -0.78", "Ti -1.55 0.00 0.78", "O 0.49 0.01 1.31", "O -1.63 -2.14 0.29", "O -1.64 2.14 0.29", "O -0.67 -0.01 -1.24", "O -3.78 0.01 0.99", "O -1.66 -1.27 2.70", "O -1.66 1.27 2.70", "O 1.71 -2.29 -0.46", "O 1.70 2.29 -0.47", "O 3.91 0.02 -1.20", "O 1.67 1.29 -2.92", "O 1.67 -1.29 -2.92", "O 3.03 0.00 1.28", "Si -1.61 0.00 3.67", "O -3.16 0.01 -1.63"]}], "search": {"charges_tried": [-5, -4, -3, -2, -1, 0, 1, 2], "r2SCAN_relaxations_in_the_small_cell": 318, "r2SCAN_relaxations_in_the_main_cell": 24, "HSE06_relaxations": 26}, "host_crystal": {"lattice": "relaxed in r²SCAN", "primitive_cell_Å": ["3.2908 3.2908 2.9857", "-3.2908 -3.2908 2.9857", "3.2908 -3.2908 -2.9857"], "atoms_Å": ["Hf 0.0000 -1.6454 0.7464", "Hf 3.2908 -1.6454 2.2393", "Si 3.2908 -1.6454 -0.7464", "Si 0.0000 -1.6454 3.7321", "O 3.2908 -2.8605 -1.8219", "O 0.0000 -0.4302 4.8076", "O 1.2151 -1.6454 2.6566", "O 2.0756 -1.6454 0.3291", "O 0.0000 -3.7210 1.1637", "O 3.2908 0.4302 1.8219", "O -1.2151 -1.6454 2.6566", "O 4.5059 -1.6454 0.3291"], "static_permittivity_in_r2SCAN_xx_yy_zz": [11.6, 11.6, 11.6], "supercells": {"small": {"atoms": 96, "nearest_image_Å": 11.1}, "main": {"atoms": 180, "nearest_image_Å": 13.7, "matrix": [[3, 1, 1], [-1, 0, 2], [-2, -3, -2]], "k_point": [0.23, -0.23, 0.25]}, "large": {"atoms": 360, "nearest_image_Å": 15.9}}}, "notes_on_the_results": {"notes_with_values_in_HSE06_unless_they_name_another_method": ["As the cell gives it, La_Hf would also take the charge -3 within 0.3 eV of the conduction band. That isn't counted, as those electrons may be the host's own, and so may those of any level as near to that band.", "La_Hf(-5) has a state in which atoms of the host have left their sites to take the further electrons, which isn't counted. It would lie under the more positive charges for a Fermi level above 7.21 eV.", "La_Hf(-4) has a state in which atoms of the host have left their sites to take the further electrons, which isn't counted. It would lie under the more positive charges for a Fermi level above 7.14 eV."]}, "run_times": ["search of many r²SCAN relaxations, four at a time, in the small cell, 10 runs (96 atoms): 722 to 3,638 s each on 16 vCPUs (AMD EPYC).", "r²SCAN relaxation, in the main cell, 25 runs: 76 to 596 s each on 8 vCPUs (AMD EPYC, Intel Xeon).", "HSE06 band edges, in the primitive cell (12 atoms): 20 s on 32 vCPUs (AMD EPYC).", "r²SCAN band edges, in the primitive cell, 2 runs (12 atoms): 6 to 15 s each on 32 vCPUs (AMD EPYC).", "HSE06 relaxation, in the main cell, 27 runs: 7 to 54 s each on one H100.", "HSE06 relaxation, in the main cell, which ended unfinished: 52 s on one H100.", "r²SCAN relaxation, in the large cell, 6 runs: 5 to 16 s each on one H100.", "PBE0 relaxation, in the main cell, 7 runs: 7 to 15 s each on one H100.", "PBE0 band edges, in the primitive cell (12 atoms): 15 s on 32 vCPUs (AMD EPYC)."]}